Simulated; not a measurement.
{"formula": "CuCrF6", "space_group": "P-1", "property": "orbital make-up of the electronic states", "method": {"name": "r²SCAN+U (U = 3 eV on Cu and 1 eV on Cr), with Löwdin's projections of the states", "program": "our DFT code", "known_error": "In our tests on eleven compounds of Cr to Ni, VASP's U, which acts on other orbitals than our DFT code's, gave the d states 1 to 9 points more of the valence edge, in one made the lowest empty state another band's, and moved the d states' centre up by up to 0.4 eV and the anion's p down by up to 0.6 in the five where those were compared, while another choice of orbitals often changes a share by 10 to 60% of itself."}, "notes": ["Our DFT code projects the states on free atoms' orbitals, made orthogonal by Löwdin's method, and our own script averages over energy, so counts and shares are approximate.", "A shell's centre is the mean energy of the middle 80% of its filled states, over all its element's atoms, and its marks are the means around their 10% and 90% points. Its count includes its share of the bonds, so a formally empty shell has one too.", "What a shell has below the lowest energy that is counted, as in the 2s bands of N, O and F, is left out, so its count can be short.", "Energies are from the valence-band top, and states are counted down to −12 eV. A shell may have gaps between its marks, so its centre is a mean and needn't be a level. Weight in a distant band can pull a mark far out, and the centre too.", "The U lowers the filled states of the shell that it acts on and raises the empty ones, so these figures depend on its size.", "The shares of the highest filled and the lowest empty state are means over any states that are degenerate with them. Those within 0.3 eV can differ, since a flatter band nearby can outweigh that state.", "The rest of the states lies in shells that aren't named, such as most elements' outer s, or in no orbital, as between the atoms. Most metals' empty p shells aren't projected on, so their neighbours' counts and shares take in part of that weight.", "The remaining notes are on the crystal's structure and ground state.", "In our tests on five chlorides and bromides, the gap in r²SCAN with a U was up to 1.5 eV too narrow. We have tested no fluoride, whose gap may be several eV too narrow.", "r²SCAN+U can choose the wrong magnetic order, or give one to a crystal that really has none.", "With a U, an order of the d orbitals can distort a crystal far more than it really does."], "caution": "The crystal's structure or ground state is in some doubt; see the notes after the results.", "values": {"filled_shells": {"Cu 3d": {"electrons_per_atom": 9.0, "centre_eV": -3.13, "lower_mark_eV": -5.6, "upper_mark_eV": -1.2}, "Cr 3d": {"electrons_per_atom": 3.6, "centre_eV": -3.38, "lower_mark_eV": -5.7, "upper_mark_eV": -0.2}, "F 2p": {"electrons_per_atom": 5.6, "centre_eV": -3.32, "lower_mark_eV": -5.5, "upper_mark_eV": -1.6}}, "shares_within_0.3_eV_of_the_valence_band_top_percent": {"F 2p": 42, "Cr 3d": 41, "Cu 3d": 14, "the rest": 4}, "shares_within_0.3_eV_of_the_conduction_band_bottom_percent": {"Cr 3d": 66, "F 2p": 28, "Cu 3d": 2, "the rest": 4}, "shares_of_the_highest_filled_state_percent": {"F 2p": 46, "Cr 3d": 44, "Cu 3d": 8, "the rest": 3}, "shares_of_the_lowest_empty_state_percent": {"Cr 3d": 68, "F 2p": 27, "the rest": 5}, "other_spins_edge_below_the_valence_band_top_eV": 1.01, "other_spins_edge_above_the_conduction_band_bottom_eV": 1.54, "top_and_bottom_have_opposite_spins": false}, "structure": {"cell": {"a": 4.826, "b": 4.971, "c": 5.236, "alpha": 92.74, "beta": 115.69, "gamma": 119.04}, "sites": [["Cu", "1a", 0, 0, 0], ["Cr", "1g", 0, 0.5, 0.5], ["F", "2i", 0.1325, 0.8811, 0.7472], ["F", "2i", 0.1349, 0.7237, 0.2696], ["F", "2i", 0.4694, 0.6053, 0.7346]], "relaxed_in": "r²SCAN+U (U = 3 eV on Cu and 1 eV on Cr)", "starting_structure": "a calculated one, made by putting other elements into a structure from the Materials Project or the Crystallography Open Database and relaxing it with the learned potential PET-OMat"}, "ground_state": {"method": "r²SCAN+U", "program": "our DFT code", "energy_above_hull_meV_per_atom": 0, "magnetic_order": "ferrimagnetic"}, "notes_on_the_results": {"notes": ["The remaining notes are on the crystal's structure and ground state.", "The crystal's relaxation began in space group R-3 with 8 atoms in the primitive cell, and didn't keep that symmetry.", "The electrons with a U may settle in several states, and this is the lowest that a search found in this cell."]}, "run_times": {"this_property": ["Our DFT code, r²SCAN+U single point with density of states (8 atoms, 252 k-points, 2,912-point k-mesh for the density of states, spin-polarised): 91 s on 16 vCPUs (AMD EPYC)."]}}